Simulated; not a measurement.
{"formula": "Na6CoSe4", "space_group": "P6_3mc", "property": "dielectric response", "method": {"name": "r²SCAN finite displacements for the vibrations and the Born charges, by forces and Berry phases, and HSE06 perturbation theory for the electronic permittivity, at 0 K, in its magnetic order", "program": "dft", "known_error": "In our tests of this method on magnetic insulators in which HSE06 gave a value, most of them with a U, the electronic permittivity was typically 5% from the measured one (12 crystals, whose mean errors reached 10%), and the static one typically 7% (15, many measured at room temperature, whose mean errors reached 21%)."}, "notes": ["Perturbation theory here doesn't take r²SCAN with spin, so the electronic permittivity is HSE06's, on the same structure.", "The indices and the reflectance, at normal incidence, hold well below the gap and above the vibrations, and the polarisability is by Clausius and Mossotti's relation. A single permittivity is a mean over directions, and the single index and the reflectance follow from the mean electronic permittivity. The principal indices are listed lowest first, and the birefringence is their spread.", "Tensors have x along a and y in the plane of a and b, and a Born tensor is that of the atom at its site's listed position, with a row for each direction of the field. An element's sites are numbered in the structure's order.", "The listed frequencies are harmonic, at Γ and transverse, with each degenerate set given once. Stability away from Γ wasn't calculated.", "The static permittivity is for a cell that keeps its shape, so it leaves out any part from a piezoelectric strain.", "The remaining notes are on the crystal's structure and ground state.", "r²SCAN can choose the wrong magnetic order, or give one to a crystal that really has none."], "caution": "The crystal's structure or ground state is in some doubt; see the notes after the results.", "values": {"static_permittivity": 8.17, "electronic_permittivity": 4.07, "ionic_permittivity": 4.1, "refractive_index": 2.02, "principal_refractive_indices": [2.005, 2.005, 2.039], "birefringence": 0.034, "reflectance_below_the_gap": 0.114, "electronic_polarisability_Å3_per_formula_unit": 31.9, "static_permittivity_tensor": [[8.01, 0, 0], [0, 8.01, 0], [0, 0, 8.49]], "electronic_permittivity_tensor": [[4.02, 0, 0], [0, 4.02, 0], [0, 0, 4.16]], "born_charges_e": [{"site": "Na1", "mean": 1.06, "tensor": [[1.0, 0.19, -0.08], [0.19, 1.22, 0.05], [-0.2, 0.11, 0.96]]}, {"site": "Na2", "mean": 1.06, "tensor": [[1.16, -0.29, -0.22], [-0.29, 0.83, 0.12], [-0.03, 0.02, 1.18]]}, {"site": "Co", "mean": 1.29, "tensor": [[1.23, 0, 0], [0, 1.23, 0], [0, 0, 1.41]]}, {"site": "Se1", "mean": -1.9, "tensor": [[-1.58, 0, 0], [0, -1.58, 0], [0, 0, -2.53]]}, {"site": "Se2", "mean": -1.91, "tensor": [[-2.06, 0.13, -0.25], [0.13, -1.91, 0.14], [-0.2, 0.12, -1.77]]}], "infrared_active_frequencies_cm-1": [75, 93, 113, 116, 121, 128, 132, 134, 147, 149, 157, 166, 168, 186, 217, 221, 233], "permittivity_that_each_adds": [0.04, 0.0, 0.07, 0.0, 0.03, 0.11, 1.54, 0.63, 0.06, 0.06, 0.21, 0.43, 0.37, 0.03, 0.12, 0.41, 0.01], "other_optical_frequencies_cm-1": [55, 66, 71, 71, 85, 88, 108, 109, 115, 120, 125, 128, 129, 146, 151, 157, 167, 177, 186, 207, 209, 209, 215, 219, 229], "highest_polar_longitudinal_frequency_cm-1": 249}, "structure": {"cell": {"a": 9.256, "c": 7.134}, "sites": [["Na", "6c", 0.1482, 0.8518, 0], ["Na", "6c", 0.471, 0.529, 0.3265], ["Co", "2b", "1/3", "2/3", 0.71], ["Se", "2b", "1/3", "2/3", 0.0527], ["Se", "6c", 0.1884, 0.8116, 0.6021]], "relaxed_in": "r²SCAN", "starting_structure": "a calculated one from the Materials Project"}, "ground_state": {"method": "r²SCAN", "program": "dft", "energy_above_hull_meV_per_atom": 0, "magnetic_order": "antiferromagnetic"}, "notes_on_the_results": {"notes": ["Of the 4.10 that the ions add to the mean permittivity, 1.54 comes from the vibration at 132 cm⁻¹ (kinetic energy 82% Na and 18% Se), 0.63 from that at 134 cm⁻¹ (78% Na and 21% Se) and 0.43 from that at 166 cm⁻¹ (67% Na and 31% Se). The lowest vibration that adds 0.1 or more is at 128 cm⁻¹ (84% Na and 16% Se), and adds 0.11. The polar vibrations' mean frequency, weighted by what each adds and taken over inverse squares, is 146 cm⁻¹.", "The lowest optical vibration's kinetic energy is 70% Se and 27% Na, and the highest one's 44% Co, 38% Na and 18% Se.", "For comparison, the crystal was relaxed again and calculated wholly in PBEsol, with a U of 3.32 eV on Co. Its volume there is 0.6% smaller. Its gap on the k-mesh is then 1.81 eV. That gives a mean electronic permittivity of 4.78 and a static one of 9.23, with the lowest vibration at 53 cm⁻¹. That relaxation, and any run in PBEsol with phonons or Berry phases, count in this record's times, but not in its values.", "The remaining notes are on the crystal's structure and ground state.", "Without a U, the gap in r²SCAN of a compound with moments on an open d shell can be several times too narrow."]}, "run_times": {"this_property": ["r²SCAN finite-difference Γ-point phonons with their ground state (22 atoms, 36 k-points, spin-polarised): 14 min on 16 vCPUs (Intel Xeon).", "r²SCAN single point with Berry-phase polarisation, 17 runs (22 atoms, 4×4×4 k-mesh, spin-polarised): 22 s to 1.8 min each on 16 vCPUs (Intel Xeon), summing to 15 min.", "HSE06 single point (22 atoms, 12 k-points, spin-polarised): 60 s on 16 vCPUs (Intel Xeon).", "HSE06 DFPT permittivity and Born charges with their ground state (22 atoms, 12 k-points, further k-points of its own for the field's response, spin-polarised): 16 min on 32 vCPUs (Intel Xeon).", "PBEsol+U single point, 4 runs (22 atoms, spin-polarised): from 13 s (12 k-points, light settings) to 37 s (36 k-points) on 4 vCPUs (AMD EPYC), summing to 1.7 min.", "PBEsol+U single point (22 atoms, 96 k-points, spin-polarised): 19 s on 16 vCPUs (AMD EPYC).", "PBEsol+U search for the lowest filling of the orbitals, 2 runs (22 atoms, 2×2×2 k-mesh, spin-polarised, light settings): 22 to 44 s each on 4 vCPUs (AMD EPYC).", "PBEsol+U relaxation (22 atoms, 36 k-points, spin-polarised, 4 steps): 23 s on 16 vCPUs (AMD EPYC).", "PBEsol+U single point with band energies, 2 runs (22 atoms, 96 k-points, spin-polarised): 33 s (bands at 27 k-points) and 35 s (bands at 50 k-points) on 16 vCPUs (AMD EPYC).", "PBEsol+U DFPT Γ-point phonons, permittivity and Born charges with their ground state (22 atoms, 36 k-points, further k-points of its own for the field's response, spin-polarised): 4.8 min on 16 vCPUs (Intel Xeon).", "Together these used 19 vCPU-hours."]}}